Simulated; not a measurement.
{"material": "amorphous Hf₆₁Si₂₃Al₁₆ oxide", "family": "amorphous high-κ oxides", "design": {"base": "Hf", "second": "Al", "second_percent": 16, "third": "Si", "third_percent": 23, "fourth": null, "fourth_percent": 0, "nitrogen": 0}, "nominal_atomic_percent": {"Al": 5.48, "Hf": 20.89, "O": 65.75, "Si": 7.88}, "method": "One cell of this glass, which learned potentials quenched from the melt and DFT then relaxed. One cell's values scatter about the glass's. Springs kept the hot anions from pairing. So fast a quench leaves more disorder than a real glass has, and the composition may really crystallise or unmix. VASP then calculated the cells in r²SCAN+rVV10 at one k-point, without spin. A cell counts as relaxed if no force is over 0.15 eV/Å. A learned potential proposes how the ions follow a strain or a field, and directions in which it slides are pinned. That can leave one cell's modulus a fifth too high. The moduli are Voigt's averages, an upper bound. Neighbours are counted within 1.32 times the cation's usual distance to its three nearest anions, and their means are over the cations. The mean bond length averages each kind of bond's median. The formation energy is from the elements' crystals and molecules, whose runs had their own cutoff and k-meshes, with no correction. The electrons' responses are plain r²SCAN's. The spectrum is of independent electrons on a finer mesh, with the empty bands raised by HSE06's shift. Tauc's line is fitted where α is 30,000 to 200,000 per cm, and no gap is given where it ends well below the cells' lowest transitions. The index is at 633 nm, from ε∞ in a finite field, with that spectrum's dispersion.", "check_against_measurements": {"summary": "Against measurements on dense films and bulk glasses of oxides and oxynitrides, this method's mean error, and its root-mean-square error in a change, were: density 1% low and 5% (45 cases); Young's modulus 18% low and 21% (29 cases); index 1% high and 3% (34 cases); dielectric constant κ 3% low and 37% (76 cases); Tauc gap 13% low and 23% (31 cases, and 1 with no value). Over amorphous materials of all sorts, they were 1% high and 2% for 50 bond lengths, and 1% high and 13% for 53 coordination numbers. No formation energy or thermal conductivity was compared.", "properties": {"density": {"bar": "met", "least_change_taken_as_resolved": "12%"}, "Young's modulus": {"bar": "missed, with an error in a change of 21% (23% among films), against a bar of 11% and 64% for predicting no change", "least_change_taken_as_resolved": "26%"}, "refractive index": {"bar": "missed, with an error in a change of 4.1% among films, against a bar of 3.5% and 19% for predicting no change", "least_change_taken_as_resolved": "7%"}, "dielectric constant κ": {"bar": "missed, with an error in a change of 37% (45% among films), against a bar of 15% and 90% for predicting no change", "least_change_taken_as_resolved": "57%"}, "Tauc gap": {"bar": "missed, with an error in a change of 23%, against a bar of 9% and 39% for predicting no change", "least_change_taken_as_resolved": "26%"}, "mean bond length": {"bar": "missed, with an error in a change of 2.7% among films, against a bar of 2% and 22% for predicting no change", "least_change_taken_as_resolved": "4%"}, "mean coordination number": {"bar": "missed, with an error in a change of 13% (15% among films), against a bar of 10% and 69% for predicting no change", "least_change_taken_as_resolved": "17%"}}}, "atoms_in_the_cell": {"Al": 6, "Hf": 21, "O": 67, "Si": 8}, "density_g_per_cm3": 7.008, "youngs_modulus_gpa": 132.935, "mean_coordination": 5.486, "mean_bond_length_angstrom": 1.987, "formation_energy_ev_per_atom": -3.477, "bulk_modulus_gpa": 98.798, "shear_modulus_gpa": 52.101, "failures": [], "structure_from_the_learned_potential": {"cubic_cell_side_angstrom": 10.736, "positions_angstrom": {"Al": [[4.637, 9.971, 2.44], [9.113, 7.75, 6.201], [4.63, 9.047, 7.575], [1.963, 10.437, 7.073], [2.63, 4.879, 4.128], [10.116, 9.648, 1.425]], "Hf": [[6.025, 8.96, 4.848], [5.2, 1.203, 7.416], [4.554, 2.429, 3.819], [6.533, 5.166, 4.36], [4.54, 5.016, 1.57], [3.365, 2.572, 10.526], [0.412, 0.953, 9.731], [0.379, 4.739, 9.008], [8.422, 2.364, 8.484], [0.508, 8.111, 8.939], [10.077, 4.722, 5.98], [1.498, 7.275, 5.995], [9.072, 2.408, 1.105], [8.183, 2.226, 4.731], [3.418, 7.135, 9.688], [0.064, 6.766, 3.091], [2.008, 9.406, 3.695], [8.147, 10.174, 7.391], [6.375, 0.539, 10.599], [0.698, 2.309, 3.853], [5.414, 4.317, 8.406]], "O": [[6.537, 2.827, 7.702], [4.102, 6.705, 0.718], [6.5, 3.075, 3.902], [6.298, 9.409, 2.745], [4.823, 8.333, 9.092], [6.39, 7.112, 4.445], [0.348, 6.178, 7.256], [7.8, 7.859, 8.92], [2.238, 8.003, 7.751], [8.254, 1.238, 6.556], [0.216, 5.743, 1.376], [4.663, 7.796, 6.302], [4.688, 10.163, 0.473], [1.309, 3.964, 7.263], [0.747, 5.036, 4.386], [4.61, 4.277, 10.246], [8.272, 4.371, 5.095], [0.571, 3.152, 1.965], [10.147, 2.826, 9.978], [9.624, 6.137, 9.324], [7.977, 8.951, 5.737], [4.115, 9.383, 4.111], [7.042, 5.291, 8.938], [10.286, 0.552, 0.768], [7.905, 6.958, 0.637], [1.15, 0.462, 3.602], [8.818, 6.257, 3.002], [7.612, 2.241, 10.331], [3.946, 3.041, 1.615], [3.825, 2.967, 7.59], [4.7, 0.917, 2.698], [7.339, 0.367, 4.252], [1.91, 7.367, 3.971], [1.869, 2.205, 8.979], [8.434, 6.292, 6.891], [1.793, 4.111, 10.638], [8.576, 4.307, 1.187], [5.564, 5.156, 6.269], [10.295, 7.231, 5.079], [8.85, 9.646, 2.563], [9.476, 3.946, 7.792], [4.055, 5.882, 8.088], [0.472, 8.651, 2.371], [2.573, 3.075, 4.261], [6.483, 5.389, 2.191], [9.34, 2.037, 3.12], [9.825, 8.722, 7.512], [4.501, 4.768, 3.717], [1.794, 1.385, 6.513], [1.588, 9.36, 5.712], [6.838, 0.375, 8.647], [7.4, 9.573, 0.071], [9.44, 0.606, 8.667], [10.217, 2.763, 5.387], [0.998, 10.17, 8.549], [3.648, 10.509, 7.61], [7.413, 0.972, 1.646], [4.833, 1.591, 9.628], [4.9, 1.559, 5.548], [2.329, 0.692, 0.143], [3.01, 5.821, 5.691], [1.439, 6.41, 9.611], [9.836, 8.673, 10.598], [2.292, 8.803, 10.301], [2.964, 9.524, 1.919], [5.969, 9.955, 6.747], [2.483, 5.091, 2.311]], "Si": [[8.031, 5.734, 1.689], [8.198, 8.252, 10.469], [4.36, 6.213, 6.512], [3.048, 9.991, 0.366], [1.248, 4.52, 1.388], [7.542, 10.51, 2.765], [8.219, 6.288, 8.509], [2.218, 2.638, 7.422]]}}, "structure_relaxed_by_dft": {"cubic_cell_side_angstrom": 10.725, "positions_angstrom": {"Al": [[4.632, 9.949, 2.431], [9.106, 7.757, 6.175], [4.611, 9.031, 7.574], [1.955, 10.42, 7.069], [2.626, 4.872, 4.126], [10.116, 9.647, 1.431]], "Hf": [[6.017, 8.957, 4.85], [5.208, 1.194, 7.407], [4.547, 2.428, 3.801], [6.536, 5.159, 4.348], [4.527, 5.023, 1.566], [3.359, 2.577, 10.512], [0.413, 0.953, 9.716], [0.377, 4.724, 8.996], [8.409, 2.36, 8.47], [0.496, 8.088, 8.938], [10.059, 4.715, 5.977], [1.496, 7.262, 5.993], [9.071, 2.4, 1.105], [8.17, 2.225, 4.736], [3.411, 7.11, 9.683], [0.069, 6.758, 3.084], [2.011, 9.392, 3.695], [8.147, 10.154, 7.403], [6.368, 0.558, 10.593], [0.685, 2.303, 3.854], [5.413, 4.315, 8.391]], "O": [[6.531, 2.825, 7.696], [4.082, 6.72, 0.747], [6.492, 3.073, 3.89], [6.293, 9.395, 2.744], [4.816, 8.311, 9.089], [6.381, 7.106, 4.45], [0.349, 6.162, 7.241], [7.797, 7.875, 8.906], [2.242, 7.986, 7.751], [8.228, 1.238, 6.557], [0.21, 5.738, 1.363], [4.656, 7.784, 6.298], [4.683, 10.151, 0.463], [1.303, 3.955, 7.258], [0.747, 5.031, 4.377], [4.586, 4.299, 10.232], [8.252, 4.352, 5.109], [0.565, 3.147, 1.964], [10.144, 2.822, 9.959], [9.629, 6.157, 9.304], [7.969, 8.959, 5.73], [4.105, 9.377, 4.109], [7.038, 5.302, 8.923], [10.282, 0.555, 0.769], [7.901, 6.954, 0.634], [1.153, 0.462, 3.588], [8.805, 6.231, 3.011], [7.611, 2.245, 10.32], [3.945, 3.036, 1.616], [3.826, 2.963, 7.581], [4.723, 0.905, 2.691], [7.332, 0.367, 4.254], [1.911, 7.349, 3.97], [1.871, 2.195, 8.966], [8.432, 6.302, 6.872], [1.792, 4.099, 10.625], [8.572, 4.302, 1.175], [5.565, 5.146, 6.261], [10.285, 7.223, 5.061], [8.847, 9.637, 2.565], [9.457, 3.956, 7.788], [4.045, 5.868, 8.077], [0.478, 8.639, 2.371], [2.564, 3.069, 4.258], [6.473, 5.379, 2.18], [9.334, 2.038, 3.123], [9.83, 8.705, 7.494], [4.495, 4.764, 3.718], [1.783, 1.376, 6.504], [1.579, 9.346, 5.71], [6.84, 0.388, 8.643], [7.395, 9.581, 0.079], [9.428, 0.598, 8.663], [10.199, 2.752, 5.395], [0.997, 10.155, 8.543], [3.64, 10.499, 7.605], [7.418, 0.979, 1.648], [4.838, 1.609, 9.613], [4.888, 1.565, 5.539], [2.325, 0.693, 0.143], [3.006, 5.803, 5.683], [1.439, 6.388, 9.595], [9.83, 8.673, 10.591], [2.282, 8.781, 10.292], [2.957, 9.522, 1.915], [5.958, 9.939, 6.758], [2.476, 5.082, 2.311]], "Si": [[8.021, 5.724, 1.683], [8.188, 8.258, 10.466], [4.354, 6.198, 6.501], [3.043, 9.975, 0.359], [1.242, 4.513, 1.383], [7.534, 10.501, 2.764], [8.217, 6.299, 8.491], [2.219, 2.632, 7.409]]}}, "run_times": ["melt and quench on the learned potential PET-MAD-S 1.6 (with VASP's single points, to correct its pressure), 6 runs (97 to 102 atoms): 4,662 to 8,701 s each on 4 vCPUs (AMD EPYC).", "r²SCAN+rVV10 relaxation in VASP, 6 runs (97 to 102 atoms): 308 to 399 s each on 16 vCPUs (AMD EPYC, Intel Xeon).", "r²SCAN response to a field in VASP, 4 runs (97 to 102 atoms): 867 to 1,455 s each on 16 vCPUs (AMD EPYC, Intel Xeon).", "r²SCAN+rVV10 force constants in VASP, 4 runs (97 to 102 atoms): 561 to 931 s each on 16 vCPUs (AMD EPYC, Intel Xeon).", "r²SCAN+rVV10 elastic constants in VASP, 6 runs (97 to 102 atoms): 855 to 1,695 s each on 16 vCPUs (AMD EPYC, Intel Xeon).", "HSE06 levels in VASP, 4 runs (97 to 102 atoms): 185 to 230 s each on 16 vCPUs (AMD EPYC, Intel Xeon).", "r²SCAN optical spectrum in VASP, 4 runs (97 to 102 atoms): 622 to 1,035 s each on 16 vCPUs (AMD EPYC, Intel Xeon)."]}